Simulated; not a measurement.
{"formula": "YCuO2", "space_group": "P6_3/mmc", "property": "Bader charges", "method": {"name": "r²SCAN, with Bader's analysis of the density", "program": "our DFT code", "known_error": "In our tests on over 100 crystals, our DFT code's and VASP's mean charges of an element differed by 0.01 e in the median, and by about 0.3 e at most, in perchlorates, where our DFT code's match a calculation with all the electrons."}, "notes": ["A Bader charge is not an oxidation state: in a salt it's usually smaller, and in an alloy it also counts how the atoms share the space.", "Our own script averages the atoms' charges, and gives any maximum of the density on a bond between two like atoms of a non-metal or metalloid to those atoms.", "The remaining notes are on the crystal's structure and ground state.", "r²SCAN binds monovalent Cu in oxides too weakly against divalent Cu and the metal, by about 0.1 eV for each Cu atom in our test against measurement. So it makes Cu₂O unstable against CuO and Cu, though the real one is stable.", "r²SCAN puts Cu's and Ag's filled d levels too high, so such a compound's gap is typically 0.8 to 1.5 eV too narrow, and can close."], "values": {"mean_charges_e": {"Y": 2.23, "Cu": 0.54, "O": -1.39}, "mean_basin_volumes_Å3": {"Y": 12.7, "Cu": 19.3, "O": 14.6}}, "structure": {"cell": {"a": 3.533, "c": 11.329}, "sites": [["Y", "2a", 0, 0, 0], ["Cu", "2c", "1/3", "2/3", 0.25], ["O", "4f", "1/3", "2/3", 0.0904]], "relaxed_in": "r²SCAN", "starting_structure": "a calculated one from the Materials Project"}, "ground_state": {"method": "r²SCAN", "program": "our DFT code", "energy_above_hull_meV_per_atom": 20, "magnetic_order": "none"}, "run_times": {"this_property": ["Our DFT code, r²SCAN single point with Bader charges (8 atoms, 484 k-points): 6 s on 4 vCPUs (AMD EPYC)."]}}